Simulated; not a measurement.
{"fragment": "Ru(cyclo[CCHCHCHCHCH])(chd)", "formula": "RuC12H13", "covered_by": "CN*, 4 in the cell, or 2.5 a nm²", "abbreviations": {"chd": "1,3-cyclohexadiene, C6H8"}, "face": "Ru(0001)", "about": "Part of a network of reactions for the thermal atomic layer deposition of Ru on itself. The slab was cut from the crystal at rev-vdW-DF2's lattice (a = 2.711, c = 4.276 Å), and is 6.4 Å thick, with its lowest 50% of atoms held. In rev-vdW-DF2's tests of this slab with Cl, CO and an adatom, a finer k-mesh than the energies' moved an energy of adsorption by up to 0.01 eV (0.5%), a wider cell (where the site was the same) by 0.01 eV (0.6%), and more held layers by 0.07 eV (3.3%), where the percentages are of those energies' mean size.", "method": "Plane-wave PAW DFT in our DFT code. rev-vdW-DF2 made the structures and vibrations, from starts that learned potentials proposed, and r²SCAN+rVV10, optB88-vdW and RPBE are single points on those structures. optB88-vdW is close kin to rev-vdW-DF2, so their agreement shows little. RPBE has no dispersion, so it binds large fragments too weakly, to the slab and to each other. A star marks what is adsorbed. Energies are electronic, with no zero-point energy unless they say so. PET-MAD ran with D3 dispersion. The slab is Ru100, with its lowest 50 atoms held, in a cell of 1.59 nm² by 25 Å, with a dipole correction. Its k-mesh is 2×2 shifted for structures and 3×3 shifted for energies, which are extrapolated from a Gaussian smearing of 0.2 eV. Each energy had a search for lower electronic states. rev-vdW-DF2's also tested for a magnet, and the other methods have spin only where it found one. In a bond or a structure the slab's atoms are marked (s) and the layer's (l), and z is from the slab's highest atom under the layer alone. Atoms count as bonded within 1.22 times the sum of their covalent radii plus 0.1 Å, and hollows of different stacking aren't told apart. Wavenumbers are with the slab held still, so by the reduced mass the stretch of a bond to one of its atoms is too low, by up to about half where that atom is much the lighter. The layer is held still too, so the stretch of a heavy atom's bond to one of its light atoms can be several times too low. The layer's copies are spectators, and whatever the equation names is added to them. Every structure has that same count, which stay whole on the slab but are arranged anew, and its energy is taken against the layer alone, as its own search arranged it, which needn't be the lowest way. What is added can squeeze the spectators into the rest of a small cell, which can cost more than on a wide face at this coverage. Only a metal atom that is added, bare or in a complex, may bond to spectators, and not if one of its ligands is their like. Any other bond to one counts as another species, and so as another step. Whether such a layer would form, or last at a process's temperature, isn't tested here.", "the_layer_alone_in_rev-vdW-DF2": {"copies_by_their_bonds": {"C to 3 Ru; N to 2 Ru": 4}}, "known_errors": ["Against 9 binding energies of H, O and small molecules on Ru, Rh and Ir, derived from measurements, the mean absolute error was 0.33 eV (29% of the mean size) in rev-vdW-DF2, 0.49 (43%) in r²SCAN+rVV10, 0.33 (29%) in optB88-vdW and 0.29 (25%) in RPBE. In rev-vdW-DF2, all of them were too strong. RPBE's error is mostly that of NH₃ and two alkanes, which it binds too weakly or not at all. In rev-vdW-DF2, 7 differences between them of over 0.2 eV (0.61 on average) were 25% off, and 100% had the right sign. So rev-vdW-DF2 missed our pass mark (0.2 eV and 25%, with differences under 50% off and 85% right in sign). Trends between faces are barely tested. No measured case had a halogen, a precursor or a large ligand, or was on Mo or a compound.", "In all 26 whole reactions that were checked against tabulated enthalpies (of metal halides, carbonyls and RuO₄), all four methods put the way from the gaseous precursor to the film too far uphill, by a mean 1.6 to 1.9 eV a molecule (47% to 57% of the mean size). Their spread doesn't show this error, and how it's shared among the steps is unknown.", "That check is of clean faces. Among spectators only two values were checked, water's binding among O on Ru and CO's barrier to burning among O on Rh (with 0.44 of a layer, against the measured 0.5), and the mean absolute error was 0.18 eV (20% of the mean size) in rev-vdW-DF2, 0.33 (37%) in r²SCAN+rVV10, 0.18 (21%) in optB88-vdW and 0.27 (30%) in RPBE. These are too few for a pass.", "A lower arrangement may exist. A fragment that is no step's reactant has seldom had such a start.", "Of 161 random states and tops on covered faces, a search twice as long from another seed found one lower by over 0.1 eV for 29 (18%), by 1.12 eV at most, and only a higher one for 25. It found one for 1 of the 2 that had none.", "In 14 random cases with no spin in the narrower cells, VASP's r²SCAN+rVV10 gave the saddles' heights over their two ends within 0.008 eV of this program's on average (1.0% of their mean size), and 0.04 eV at worst."], "search": "The learned potential PET-MAD relaxed 73 starts, and then 32 changes to the lowest. Some were set aside, as it broke up (2 starts). Another learned potential relaxed the lowest again. DFT relaxed 4 of the proposed structures.", "reaction": "Ru(solid) + 12 CH4(g) → Ru(cyclo[CCHCHCHCHCH])(chd)* + 17.5 H2(g)", "its_energy_eV": {"covered": {"rev-vdW-DF2": 9.43, "r²SCAN+rVV10": 10.75, "optB88-vdW": 9.49, "RPBE": 13.93, "range": "4.50 eV, 41% of their mean size (1.32 eV without RPBE)", "signs": "agree"}, "clean": {"rev-vdW-DF2": 10.14, "r²SCAN+rVV10": 11.42, "optB88-vdW": 10.21, "RPBE": 14.26}}, "rise_from_the_clean_face_eV": {"rev-vdW-DF2": -0.72, "r²SCAN+rVV10": -0.67, "optB88-vdW": -0.71, "RPBE": -0.33, "range": "0.39 eV, 64% of their mean size (0.05 eV without RPBE)", "signs": "agree"}, "in_rev-vdW-DF2": {"bonded": "Ru to 3 Ru; C to 1 Ru (×6); Ru to a spectator's C; Ru to a spectator's N", "bonded_on_the_clean_face": "Ru to 3 Ru; C to 1 Ru (×6)", "bonds_to_the_slab_Å": {"Ru1–Ru(s)": [2.64, 2.91, 3.1], "C16–Ru(s)": [2.29], "C17–Ru(s)": [2.18], "C19–Ru(s)": [2.39], "C21–Ru(s)": [2.23], "C23–Ru(s)": [2.35], "C25–Ru(s)": [2.2]}, "own_bonds_Å": {"Ru1–C2": 2.21, "Ru1–C4": 2.15, "C2–C4": 1.44, "Ru1–C6": 2.22, "C4–C6": 1.43, "C6–C8": 1.51, "C8–C11": 1.54, "Ru1–C14": 2.39, "C2–C14": 1.4, "C11–C14": 1.5, "Ru1–C16": 2.16, "C16–C17": 1.47, "C17–C19": 1.43, "C19–C21": 1.45, "C21–C23": 1.45, "C16–C25": 1.47, "C23–C25": 1.43}, "bader_charge_e": 0.28, "bader_charges_e": {"Ru1": 0.76, "C2": -0.09, "C4": -0.11, "C6": -0.07, "C8": 0.05, "C11": 0.06, "C14": -0.08, "C16": -0.24, "C17": -0.12, "C19": -0.11, "C21": -0.1, "C23": -0.1, "C25": -0.12}, "work_function_eV": {"the_layer_alone": 5.78, "with_it": 4.4}, "wavenumbers_cm-1": "52 71 95 113 130 157 189 210 221 235 243 273 292 299 353 369 435 469 486 529 550 559 568 595 636 754 773 795 802 808 822 838 851 876 879 890 894 934 945 961 965 980 996 1003 1055 1099 1114 1115 1136 1171 1201 1218 1267 1290 1307 1330 1332 1350 1381 1396 1407 1409 1419 1445 1478 2911 2924 2969 2986 3011 3024 3045 3046 3051 3052 3059 3090 3100", "to_the_nearest_spectators_Å": ["Ru1–C(l) 1.98", "Ru1–N(l) 2.19", "H22–C(l) 2.87"], "structure_Å": "Ru1 0.00 0.00 2.34; C2 -0.77 1.19 4.03; H3 -0.57 2.26 3.95; C4 0.27 0.29 4.45; H5 1.24 0.66 4.78; C6 -0.05 -1.09 4.27; H7 0.77 -1.80 4.42; C8 -1.43 -1.60 4.61; H9 -1.57 -2.60 4.17; H10 -1.48 -1.73 5.71; C11 -2.53 -0.64 4.12; H12 -3.17 -1.14 3.37; H13 -3.21 -0.36 4.94; C14 -1.96 0.63 3.55; H15 -2.65 1.28 3.02; C16 1.89 -0.98 1.97; C17 2.00 -2.44 2.09; H18 1.11 -3.01 2.40; C19 3.26 -3.11 2.12; H20 3.28 -4.17 2.42; C21 4.52 -2.39 2.12; H22 5.38 -2.86 2.61; C23 4.42 -0.95 2.15; H24 5.30 -0.38 2.48; C25 3.16 -0.27 2.12; H26 3.13 0.77 2.45; Ru(s) -1.68 -0.30 -0.02; Ru(s) -0.38 1.97 -0.02; Ru(s) 1.01 -0.39 -0.07; Ru(s) 2.32 -2.76 -0.04; Ru(s) 5.01 -2.68 -0.03; Ru(s) 3.73 -0.32 -0.01; C(l) -1.13 -1.46 1.63; N(l) 1.01 1.90 1.91; C(l) 7.50 -4.38 1.41"}, "doubts": ["Some of these results are doubtful; see the notes after them."], "notes_on_the_results": {"doubts": ["Ru(cyclo[CCHCHCHCHCH])(chd)* has a ring that lies on the surface, and holds its Ru by only one carbon, so it's well on the way to splitting.", "Ru(cyclo[CCHCHCHCHCH])(chd)* on the clean face has a ring that lies on the slab, and holds its Ru by only one carbon, so it's well on the way to splitting."]}, "run_times": ["a search for a fragment's layers with the learned potential PET-MAD (150 atoms): 4,955 s on 16 vCPUs (Intel Xeon).", "anneals by molecular dynamics, and relaxations with a learned potential, and not DFT (108 atoms): 60 s on one shared H100.", "relaxations with a learned potential, and not DFT, 2 runs (108 to 134 atoms): 1 to 2 s each on one shared H100.", "rev-vdW-DF2 relaxation of a slab in our DFT code, 8 runs (108 to 134 atoms): 105 to 1,100 s each on 16 vCPUs (AMD EPYC, Intel Xeon).", "rev-vdW-DF2 single point on a slab in our DFT code, with a search for lower electronic states, 3 runs (108 to 134 atoms): 68 to 1,005 s each on 16 vCPUs (AMD EPYC).", "a search for a fragment's poses with the learned potential PET-MAD (126 atoms): 1,746 s on 16 vCPUs (AMD EPYC).", "a search for a fragment's poses among spectators with the learned potential PET-MAD (134 atoms): 689 s on 16 vCPUs (AMD EPYC).", "a run of our DFT code that needed more memory (108 atoms): 1,479 s on 16 vCPUs (Intel Xeon).", "rev-vdW-DF2 single point on a slab in our DFT code, with a search for lower electronic states (108 atoms): 447 s on 32 vCPUs (Intel Xeon).", "r²SCAN+rVV10 single point on a slab in our DFT code, with a search for lower electronic states, 2 runs (108 to 134 atoms): 535 to 726 s each on 16 vCPUs (Intel Xeon).", "optB88-vdW single point on a slab in our DFT code, with a search for lower electronic states, 2 runs (108 to 134 atoms): 108 to 376 s each on 16 vCPUs (AMD EPYC, Intel Xeon).", "RPBE single point on a slab in our DFT code, with a search for lower electronic states, 2 runs (108 to 134 atoms): 105 to 154 s each on 16 vCPUs (Intel Xeon).", "rev-vdW-DF2 force constants of an adsorbate by finite differences in our DFT code, 5 runs (134 atoms): 1,212 to 6,354 s each on 16 vCPUs (AMD EPYC, Intel Xeon)."]}